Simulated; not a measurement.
{"fragment": "CH3NH2", "formula": "CH5N", "face": "RuAl(100)", "about": "Part of a network of reactions for the thermal atomic layer deposition of RuAl on itself. The slab was cut from the crystal at rev-vdW-DF2's lattice (a = 2.993 Å), and is 8.8 Å thick, with its lowest 57% of atoms held and Al outermost. In rev-vdW-DF2 it had the lowest surface energy of 8 endings of 5 low-index faces that aren't polar, each in its smallest cell, at chemical potentials midway between those of the film's equilibria with its two neighbouring solids. In rev-vdW-DF2's tests of this slab with Cl, CO and an adatom, a finer k-mesh than the energies' moved an energy of adsorption by up to 0.02 eV (0.9%), a wider cell (where the site was the same) by 0.02 eV (0.9%), and more held layers by 0.02 eV (1.2%), where the percentages are of those energies' mean size.", "method": "Plane-wave PAW DFT. rev-vdW-DF2 made the structures and vibrations, from starts that learned potentials proposed, and r²SCAN+rVV10, optB88-vdW and RPBE are single points on those structures. optB88-vdW is close kin to rev-vdW-DF2, so their agreement shows little, and RPBE has no dispersion, so it binds large fragments too weakly. A star marks what is adsorbed. Each fragment is alone in its cell on a clean face, where a film that grows is crowded and rough. Energies are electronic, with no zero-point energy unless they say so. The slab is Al48Ru36, with its lowest 48 atoms held, in a cell of 1.07 nm² by 25 Å, with a dipole correction. Its k-mesh is 2×2 shifted for structures and 3×3 for energies, which are extrapolated from a Gaussian smearing of 0.2 eV. Each energy had a search for lower electronic states. rev-vdW-DF2's also tested for a magnet, and the other methods have spin only where it found one. Free molecules and solids were relaxed in rev-vdW-DF2 too, in cells and meshes of their own, and each method has one cutoff for them and the slab. Atoms count as bonded within 1.22 times the sum of their covalent radii plus 0.1 Å, and hollows of different stacking aren't told apart. Wavenumbers are with the slab held still, so by the reduced mass the stretch of a bond to one of its atoms is too low, by up to about half where that atom is much the lighter.", "search": "The learned potential PET-MAD relaxed 40 starts, which were made by docking it at random sites. It then tried 16 changes to the lowest. Another learned potential relaxed 96 more starts. DFT relaxed 2 of the proposed structures.", "known_errors": ["Against 9 binding energies of H, O and small molecules on Ru, Rh and Ir, derived from measurements, the mean absolute error was 0.33 eV (29% of the mean size) in rev-vdW-DF2, 0.49 (43%) in r²SCAN+rVV10, 0.33 (29%) in optB88-vdW and 0.29 (25%) in RPBE. In rev-vdW-DF2, all of them were too strong. RPBE's error is mostly that of NH₃ and two alkanes, which it binds too weakly or not at all. In rev-vdW-DF2, 7 differences between them of over 0.2 eV (0.61 on average) were 25% off, and 100% had the right sign. So rev-vdW-DF2 missed our pass mark (0.2 eV and 25%, with differences under 50% off and 85% right in sign). Trends between faces are barely tested. No measured case had a halogen, a precursor or a large ligand, or was on Mo or a compound.", "A random 75 early fragments were searched again, about three times as hard and from another seed. In rev-vdW-DF2 that found a state over 0.1 eV lower (3% of a mean formation energy) in 6 of them, by at most 0.8 eV. The larger ones among them had had about 50 to 65 starts on PET-MAD, where later ones have 112."], "adsorption_energy_eV": {"reaction": "CH3NH2(g) → CH3NH2*", "rev-vdW-DF2": -1.12, "r²SCAN+rVV10": -1.2, "optB88-vdW": -1.14, "RPBE": -0.62, "range": "0.58 eV, 57% of their mean size (0.08 eV without RPBE)", "signs": "agree"}, "formation_energy_eV": {"reaction": "CH4(g) + NH3(g) → CH3NH2* + H2(g)", "rev-vdW-DF2": -0.08, "r²SCAN+rVV10": -0.06, "optB88-vdW": -0.11, "RPBE": 0.54, "range": "0.65 eV, 329% of their mean size (0.05 eV without RPBE)", "signs": "differ, but only by RPBE's"}, "desorption": {"about": "Whole, by detailed balance with an ideal gas, assuming that every collision sticks with no barrier, on 15 sites a nm². It may react sooner. The adsorbate's atoms vibrate harmonically on a rigid slab, with imaginary modes and those under 50 cm⁻¹ raised to that, which understates the entropy of what is loosely bound.", "°C": [200, 300, 400], "rev-vdW-DF2_zero_point_change_on_adsorbing_eV": 0.08, "free_energy_of_adsorption_at_10_Pa_eV": {"rev-vdW-DF2": [0.14, 0.38, 0.62], "r²SCAN+rVV10": [0.05, 0.29, 0.53], "optB88-vdW": [0.12, 0.36, 0.6], "RPBE": [0.64, 0.88, 1.12]}, "log10_rate_constant_per_s": {"rev-vdW-DF2": [5.6, 7.5, 8.7], "r²SCAN+rVV10": [4.7, 6.7, 8.1], "optB88-vdW": [5.4, 7.3, 8.6], "RPBE": [10.9, 11.8, 12.5], "range": [6.2, 5.1, 4.4], "range_without_RPBE": [0.9, 0.8, 0.6]}}, "in_rev-vdW-DF2": {"bonded": "N to 1 Al", "bonds_to_the_slab_Å": {"N5–Al(s)": [2.09]}, "own_bonds_Å": {"C1–H2": 1.1, "C1–H3": 1.1, "C1–H4": 1.1, "C1–N5": 1.48, "N5–H6": 1.03, "N5–H7": 1.03}, "bader_charge_e": -0.11, "bader_charges_e": {"C1": 0.29, "H2": 0.02, "H3": 0.01, "H4": 0.02, "N5": -1.18, "H6": 0.36, "H7": 0.36}, "work_function_eV": {"clean": 3.36, "with_it": 2.59}, "largest_move_of_a_slab_atom_Å": 0.13, "wavenumbers_cm-1": "51 88 105 194 210 331 577 965 975 996 1182 1284 1397 1445 1448 1575 2941 3014 3024 3302 3371", "structure_Å": "C1 0.00 0.00 3.06; H2 1.07 -0.01 2.82; H3 -0.14 -0.20 4.13; H4 -0.40 0.99 2.81; N5 -0.68 -1.00 2.20; H6 -0.34 -1.95 2.41; H7 -1.69 -1.02 2.40; Al(s) -0.58 -0.86 0.13"}, "doubts": ["Some of these results are doubtful; see the notes after them."], "notes_on_the_results": {"doubts": ["It had the program's warning on its electronic state: density in vacuum."]}, "run_times": ["a search for a fragment's poses with the learned potential PET-MAD (91 atoms): 113 s on 16 vCPUs (AMD EPYC).", "relaxations with a learned potential, and not DFT (91 atoms): 13 s on one shared H100.", "rev-vdW-DF2 relaxation of a slab, 3 runs (84 to 91 atoms): 28 to 112 s each on 16 vCPUs (AMD EPYC).", "rev-vdW-DF2 single point on a slab, with a search for lower electronic states, 3 runs (84 to 91 atoms): 19 to 323 s each on 16 vCPUs (AMD EPYC).", "r²SCAN+rVV10 single point on a slab, with a search for lower electronic states, 2 runs (84 to 91 atoms): 89 to 171 s each on 16 vCPUs (AMD EPYC).", "optB88-vdW single point on a slab, with a search for lower electronic states, 2 runs (84 to 91 atoms): 42 to 65 s each on 16 vCPUs (AMD EPYC).", "RPBE single point on a slab, with a search for lower electronic states, 2 runs (84 to 91 atoms): 21 to 43 s each on 16 vCPUs (AMD EPYC).", "rev-vdW-DF2 force constants of an adsorbate by finite differences in the DFT code, 2 runs (91 atoms): 274 to 370 s each on 16 vCPUs (AMD EPYC)."]}